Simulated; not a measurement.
{"material": "amorphous SiO₂/largely crystalline HfO₂ with an oxide layer of 50% Eu and 50% Nb", "family": "dipole layers between amorphous silica and largely crystalline hafnia", "design": {"dopant": "Eu", "codopant": "Nb", "share": 50}, "added_cations_1e14_per_cm2": {"Eu": 3.63, "Nb": 3.63}, "method": "Learned potentials made this structure. NEP89 quenched the two films, and PET-MAD relaxed them, and then, with every mass set to 25 u, melted the middle of the stack at 5000 K, held it at 3200 K for 4.5 ps, cooled it to 1400 K in 9 ps and then to 100 K, and relaxed it. r²SCAN in VASP at 420 eV (PAW, Γ point, dipole correction) then relaxed it for up to 12 steps, towards 0.12 eV/Å. Atoms tagged 0 stayed where the potentials put them, and those tagged 2 moved as one body. A threshold shift is the vacuum step of a blank, which is the same stack with a layer of HfO₂, less this stack's. The learned potential is poor for open 4f shells, so it melted Y in place of Eu, and only the DFT relaxation tells the two apart. There Eu is trivalent, with its 4f electrons held in the core, so their levels are left out of the gap. Our DFT code has no PAW file of Eu, Gd or Yb with 4f in the core, so VASP calculated these cells. The undoped ones are our DFT code's.", "check_against_measurements": "This method missed its check: for six elements, differences between mean shifts were 0.32 V off, where 0.25 was allowed and predicting no change gives 0.44. That supports a large change's direction, and not its size. The other quantities are unchecked. No measured shift was compared for Eu. No measured shift was compared for Nb.", "limits": "There is no silicon channel, gate metal or fixed charge, and the layer was put at the interface by hand. The potentials have no explicit long-range electrostatics. PET-MAD's energies favour large dipoles more than r²SCAN's do, so it probably exaggerates differences between layers. The slab's free faces can set its gap. The melt's height is fixed by an assumed volume for each oxide, which the added thickness mostly repeats.", "note": "This is one small glass. Its step scatters from glass to glass by 0.6 to 1.2 V, depending on the layer, so only the mean of many is a prediction. A state's shares are of its weight inside VASP's PAW spheres, and another division would give other shares.", "zero_of_the_shifts": "The blank only adds HfO₂ to HfO₂, which should shift nothing, yet its vacuum step lies 0.26 ± 0.05 V from that of the stack with no layer, for an unknown cause. So the zero of these shifts is unsure by about that much, and those from the blank were mostly more negative than the measured ones. This layer's mean shift is negative from the blank and positive from the stack with no layer, so the calculation doesn't show which way it moves a threshold.", "threshold_shift_of_all_cells_V": {"mean": -0.213, "standard_error": 0.067, "cells": 127, "mean_from_the_stack_with_no_layer": 0.052}, "r2SCAN": {"vacuum_step_hafnia_less_silica_eV": -1.151, "slab_gap_eV": 3.363, "highest_filled_state_shares": {"O": 0.9, "Si": 0.0, "Hf": 0.09, "Eu": 0.01, "Nb": 0.0}, "lowest_empty_state_shares": {"O": 0.15, "Si": 0.01, "Hf": 0.05, "Eu": 0.03, "Nb": 0.77}, "threshold_shift_V": 0.006, "largest_force_left_eV_per_angstrom": 0.111, "dopants": {"Eu": {"effective_coordination_number": 5.13, "oxygen_bond_angstrom": 2.285, "share_of_its_oxygens_on_Si": 0.19, "share_of_its_oxygens_on_Hf": 0.44}, "Nb": {"effective_coordination_number": 4.44, "oxygen_bond_angstrom": 1.931, "share_of_its_oxygens_on_Si": 0.32, "share_of_its_oxygens_on_Hf": 0.42}}, "Si_O_Si_bridges": 44, "oxygens_on_one_Si": 8, "O_O_bonds": 0}, "structure_from_the_learned_potentials": {"cell_angstrom": [10.5, 10.5, 30.0], "elements": "O O O O O O O O O Si O O Si Si O Si Si Si O O O O O O O Si O O O O O Si O O O O O O O O O O Si Si Si O Si O O O Si O O O Si Si O O Si Si Si O Si O Si Si O O Si O Si Si O Hf O O Hf Hf Hf O O Hf Hf O O O O Hf O O O O Hf Hf Hf Hf Hf O O O O Hf Hf O O O Hf O Hf O O O Hf Hf O O Hf O O Hf O Hf O O O Hf Hf O O O O O O Hf O O O O O O O O O O O Eu Nb Eu O O O O O O Nb O Eu O O O O Nb O O Eu O Nb O", "tags": "011011101101010001010010001001110010000111001101111111010001000001001111211122121221111211221111112221122222122211212222221212211111221222121111111111111111111111111111", "positions_angstrom": [[2.528, 2.356, 7.964], [2.974, 8.036, 11.128], [9.337, 8.271, 10.439], [9.384, 2.866, 5.691], [2.541, 2.498, 12.486], [0.646, 4.419, 11.924], [10.07, 10.18, 13.311], [5.701, 1.542, 8.349], [4.148, 1.992, 10.441], [1.74, 7.888, 10.119], [9.777, 0.232, 5.96], [0.89, 6.676, 10.76], [1.121, 2.605, 8.738], [9.418, 0.826, 12.383], [4.651, 5.591, 5.421], [5.046, 5.304, 8.575], [5.757, 1.38, 6.736], [9.959, 9.64, 9.932], [10.267, 6.33, 7.776], [6.886, 3.662, 13.211], [6.161, 8.542, 8.078], [0.676, 4.146, 8.581], [7.908, 1.247, 12.829], [8.3, 8.687, 6.409], [2.06, 7.514, 8.562], [2.782, 2.344, 6.345], [4.597, 8.536, 13.171], [6.246, 7.569, 5.636], [6.214, 5.723, 7.543], [1.051, 9.37, 10.069], [9.465, 0.395, 10.819], [10.278, 5.642, 11.284], [2.756, 3.814, 5.657], [6.211, 10.37, 6.262], [6.715, 2.277, 10.784], [10.495, 1.789, 7.896], [9.468, 9.701, 8.415], [2.093, 6.323, 6.252], [4.251, 1.66, 6.123], [3.419, 10.491, 12.02], [1.176, 2.268, 10.304], [7.09, 7.124, 10.275], [6.706, 8.83, 6.582], [8.045, 3.649, 6.277], [4.106, 9.018, 11.709], [5.104, 0.462, 18.957], [3.29, 5.213, 6.24], [7.194, 4.903, 17.114], [10.406, 2.103, 12.62], [4.769, 6.658, 9.418], [3.807, 1.57, 11.965], [5.485, 4.026, 9.426], [7.614, 8.557, 12.391], [9.082, 6.364, 12.136], [1.117, 7.121, 7.29], [6.692, 2.246, 12.41], [1.428, 1.684, 5.696], [7.371, 4.934, 5.449], [9.78, 4.975, 8.542], [1.08, 2.857, 11.809], [6.162, 5.963, 5.938], [6.855, 2.518, 6.301], [9.676, 9.382, 6.844], [8.59, 4.231, 7.717], [10.389, 1.69, 6.264], [5.846, 7.879, 9.541], [3.717, 4.89, 7.77], [0.492, 8.458, 6.599], [8.244, 7.563, 11.343], [9.337, 5.11, 10.063], [5.518, 2.436, 9.689], [7.909, 6.32, 16.659], [3.491, 9.142, 24.579], [3.57, 4.328, 19.072], [6.992, 2.9, 20.721], [5.203, 5.593, 18.997], [1.742, 2.741, 24.149], [1.742, 7.99, 24.146], [10.35, 4.33, 18.947], [6.994, 6.701, 24.515], [7.303, 7.715, 17.253], [3.491, 5.326, 23.048], [5.242, 7.989, 24.147], [10.178, 0.8, 15.862], [10.459, 3.101, 17.313], [1.938, 8.256, 18.847], [8.698, 5.504, 19.093], [10.495, 0.076, 23.048], [0.001, 7.749, 14.424], [10.494, 0.329, 20.915], [10.49, 3.892, 24.572], [5.241, 9.456, 22.759], [1.699, 1.557, 20.511], [5.331, 1.702, 20.463], [5.348, 7.062, 20.432], [0.26, 9.508, 18.755], [6.914, 4.339, 19.243], [7.099, 8.044, 20.436], [10.493, 6.702, 24.515], [3.493, 1.452, 24.521], [1.742, 4.206, 22.757], [8.84, 1.691, 17.116], [3.525, 9.539, 19.264], [8.744, 9.46, 22.755], [1.744, 1.479, 22.567], [8.745, 6.731, 22.561], [8.742, 2.739, 24.142], [10.493, 9.144, 24.573], [8.656, 1.504, 20.418], [6.989, 3.89, 24.568], [5.239, 1.477, 22.561], [6.993, 1.45, 24.512], [8.683, 6.93, 20.536], [1.78, 6.833, 20.381], [5.242, 6.728, 22.563], [1.661, 5.337, 18.825], [5.24, 2.74, 24.142], [8.741, 4.209, 22.754], [8.748, 1.48, 22.559], [10.491, 5.325, 23.047], [1.744, 6.728, 22.564], [6.992, 0.074, 23.046], [10.242, 8.092, 20.059], [3.492, 3.893, 24.575], [2.944, 3.238, 17.454], [6.991, 5.326, 23.047], [3.492, 0.075, 23.052], [0.062, 5.62, 20.902], [5.146, 8.328, 18.752], [9.53, 6.236, 16.682], [3.358, 5.531, 20.839], [3.456, 0.306, 20.941], [1.745, 9.454, 22.755], [8.743, 7.992, 24.143], [7.035, 0.413, 20.906], [3.492, 6.701, 24.519], [10.492, 1.451, 24.519], [5.24, 4.207, 22.752], [3.562, 8.07, 20.722], [6.992, 9.142, 24.572], [8.406, 2.875, 18.748], [5.322, 3.072, 18.758], [0.142, 2.853, 20.229], [1.815, 0.368, 18.863], [5.248, 9.037, 10.536], [6.602, 7.968, 14.061], [6.886, 4.05, 15.131], [3.434, 9.512, 15.097], [9.195, 0.382, 18.671], [7.338, 6.089, 15.049], [5.495, 8.886, 15.623], [5.182, 1.736, 12.842], [2.966, 1.171, 15.446], [1.286, 5.076, 15.341], [0.788, 6.778, 15.797], [0.011, 8.826, 16.865], [4.528, 1.722, 17.025], [8.093, 9.267, 15.147], [2.364, 7.749, 15.801], [3.34, 2.808, 20.361], [5.332, 3.355, 15.627], [6.049, 9.32, 17.355], [6.926, 5.55, 20.937], [8.106, 2.792, 15.566], [1.546, 2.829, 15.845], [6.913, 0.507, 17.053], [9.831, 9.526, 15.11], [4.057, 9.936, 17.157]]}, "structure_after_r2SCAN": {"cell_angstrom": [10.5, 10.5, 30.0], "elements": "O O O O O O O O O Si O O Si Si O Si Si Si O O O O O O O Si O O O O O Si O O O O O O O O O O Si Si Si O Si O O O Si O O O Si Si O O Si Si Si O Si O Si Si O O Si O Si Si O Hf O O Hf Hf Hf O O Hf Hf O O O O Hf O O O O Hf Hf Hf Hf Hf O O O O Hf Hf O O O Hf O Hf O O O Hf Hf O O Hf O O Hf O Hf O O O Hf Hf O O O O O O Hf O O O O O O O O O O O Eu Nb Eu O O O O O O Nb O Eu O O O O Nb O O Eu O Nb O", "tags": "011011101101010001010010001001110010000111001101111111010001000001001111211122121221111211221111112221122222122211212222221212211111221222121111111111111111111111111111", "positions_angstrom": [[2.528, 2.356, 7.964], [2.938, 7.962, 11.118], [9.28, 8.304, 10.526], [9.384, 2.866, 5.691], [2.542, 2.448, 12.468], [0.59, 4.348, 11.937], [9.934, 10.048, 13.374], [5.701, 1.542, 8.349], [4.143, 1.977, 10.427], [1.702, 7.842, 10.118], [9.777, 0.232, 5.96], [0.848, 6.621, 10.742], [1.121, 2.605, 8.738], [9.404, 0.744, 12.429], [4.651, 5.591, 5.421], [5.046, 5.304, 8.575], [5.757, 1.38, 6.736], [9.933, 9.626, 9.948], [10.267, 6.33, 7.776], [6.774, 3.521, 13.324], [6.161, 8.542, 8.078], [0.676, 4.146, 8.581], [7.895, 1.192, 12.827], [8.3, 8.687, 6.409], [2.06, 7.514, 8.562], [2.782, 2.344, 6.345], [4.423, 8.443, 13.2], [6.246, 7.569, 5.636], [6.214, 5.723, 7.543], [1.017, 9.323, 10.08], [9.474, 0.388, 10.843], [10.245, 5.586, 11.292], [2.756, 3.814, 5.657], [6.211, 10.37, 6.262], [6.704, 2.276, 10.805], [10.495, 1.789, 7.896], [9.468, 9.701, 8.415], [2.093, 6.323, 6.252], [4.251, 1.66, 6.123], [3.351, 10.436, 11.922], [1.145, 2.25, 10.303], [7.096, 7.112, 10.256], [6.706, 8.83, 6.582], [8.045, 3.649, 6.277], [4.043, 8.964, 11.713], [4.819, -0.053, 19.098], [3.29, 5.213, 6.24], [6.871, 4.575, 17.26], [10.45, 1.982, 12.688], [4.765, 6.654, 9.415], [3.778, 1.497, 11.929], [5.479, 4.02, 9.419], [7.5, 8.424, 12.48], [9.059, 6.316, 12.142], [1.117, 7.121, 7.29], [6.651, 2.16, 12.43], [1.428, 1.684, 5.696], [7.371, 4.934, 5.449], [9.78, 4.975, 8.542], [1.065, 2.792, 11.831], [6.162, 5.963, 5.938], [6.855, 2.518, 6.301], [9.676, 9.382, 6.844], [8.59, 4.231, 7.717], [10.389, 1.69, 6.264], [5.844, 7.872, 9.546], [3.717, 4.89, 7.77], [0.492, 8.458, 6.599], [8.199, 7.528, 11.391], [9.315, 5.073, 10.057], [5.517, 2.432, 9.695], [7.601, 6.004, 16.82], [3.136, 8.694, 24.697], [3.217, 3.875, 19.205], [6.631, 2.444, 20.851], [4.849, 5.123, 19.143], [1.387, 2.294, 24.266], [1.388, 7.543, 24.264], [10.005, 3.905, 19.149], [6.639, 6.253, 24.633], [7.014, 7.397, 17.433], [3.136, 4.879, 23.166], [4.887, 7.542, 24.265], [9.92, 0.558, 15.985], [10.114, 2.731, 17.502], [1.563, 7.815, 19.023], [8.348, 5.055, 19.241], [10.141, -0.371, 23.166], [-0.106, 7.531, 14.491], [10.147, -0.132, 21.043], [10.135, 3.444, 24.69], [4.886, 9.009, 22.877], [1.347, 1.101, 20.647], [4.996, 1.23, 20.58], [4.974, 6.602, 20.56], [-0.085, 9.083, 18.887], [6.563, 3.899, 19.39], [6.716, 7.581, 20.58], [10.138, 6.255, 24.633], [3.139, 1.004, 24.639], [1.388, 3.758, 22.875], [8.522, 1.317, 17.278], [3.163, 9.075, 19.405], [8.39, 9.013, 22.873], [1.39, 1.031, 22.685], [8.391, 6.284, 22.679], [8.387, 2.292, 24.259], [10.138, 8.696, 24.691], [8.309, 1.058, 20.55], [6.634, 3.442, 24.686], [4.884, 1.03, 22.679], [6.638, 1.003, 24.63], [8.308, 6.49, 20.667], [1.433, 6.379, 20.521], [4.887, 6.281, 22.681], [1.313, 4.885, 19.006], [4.886, 2.292, 24.26], [8.387, 3.761, 22.872], [8.393, 1.033, 22.677], [10.137, 4.878, 23.164], [1.39, 6.28, 22.681], [6.638, -0.374, 23.164], [9.826, 7.647, 20.13], [3.137, 3.445, 24.692], [2.603, 2.851, 17.559], [6.636, 4.878, 23.164], [3.137, -0.373, 23.17], [-0.297, 5.184, 21.039], [4.754, 7.851, 18.895], [9.224, 5.95, 16.841], [3.013, 5.083, 20.975], [3.114, -0.145, 21.063], [1.39, 9.007, 22.873], [8.389, 7.545, 24.261], [6.701, -0.029, 21.029], [3.137, 6.253, 24.636], [10.138, 1.003, 24.636], [4.885, 3.759, 22.87], [3.194, 7.612, 20.863], [6.638, 8.694, 24.69], [8.051, 2.45, 18.902], [4.973, 2.617, 18.917], [-0.211, 2.388, 20.379], [1.47, -0.081, 19.012], [5.227, 8.987, 10.578], [6.396, 7.708, 14.123], [6.586, 3.75, 15.281], [3.099, 9.069, 15.203], [8.886, -0.015, 18.796], [7.066, 5.812, 15.214], [5.226, 8.581, 15.75], [5.155, 1.583, 12.806], [2.639, 0.752, 15.514], [0.89, 4.7, 15.401], [0.497, 6.422, 15.915], [-0.222, 8.545, 16.946], [4.212, 1.348, 17.08], [7.882, 9.021, 15.23], [2.158, 7.228, 16.059], [2.962, 2.343, 20.454], [4.969, 3.061, 15.66], [5.7, 8.968, 17.559], [6.572, 5.096, 21.067], [7.74, 2.406, 15.757], [1.147, 2.418, 15.909], [6.614, 0.151, 17.215], [9.642, 9.28, 15.162], [3.681, 9.518, 17.306]]}, "run_times": ["melt and quench of 2 cells with the learned potential PET-MAD, 64 runs (168 atoms): 2,501 to 6,194 s each on 4 vCPUs (AMD EPYC, Intel Xeon).", "r²SCAN relaxation in VASP, 128 runs (168 atoms): 1,434 to 18,487 s each on 16 vCPUs (AMD EPYC, Intel Xeon).", "HSE06 single point in VASP, 4 runs (168 atoms): 1,682 to 2,807 s each on 16 vCPUs (AMD EPYC, Intel Xeon)."]}